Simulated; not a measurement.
{"formula": "Y2Au4ZnSi3", "space_group": "P-4m2", "property": "relaxed structure and formation energy", "method": {"name": "r²SCAN", "program": "our DFT code", "known_error": "On alloys and other crystals with few anions or none in our tests, it missed measured formation enthalpies by 0.05 eV per atom and volumes by 1.5% on average. Its competing phases and elements may have used any of our builds. Put on one zero, their energies agreed within 0.13 meV per atom in nine of ten, but about one magnetic run in fifty ended in another state."}, "notes": ["A learned potential took the relaxation's first steps, and DFT finished it. No distortion of lower symmetry was looked for, except any that an order of spins or orbitals brings, so the crystal may be unstable against one.", "The values with spin–orbit coupling rest on a further run, with no atom moved. All the others leave it out. In our tests on six compounds, our DFT code and VASP differed by 0.01 eV per atom on average in the coupling's effect on the formation energy.", "The hull is built from a list of measured and predicted phases of these elements, in the same method. Most of those were relaxed by a learned potential and then loosely by DFT, which in a few left the potential's cell as it was.", "In our tests the cohesive energies of 22 transition metals missed by 0.4 eV per atom on average, and a compound carries its elements' errors in proportion.", "The states at the Fermi level are averaged over about 0.1 eV.", "A label such as Au1 counts that element's sites, in the structure's order.", "The formation energy is relative to hcp Y (ferromagnetic in r²SCAN, unlike the real metal; the moments lower that metal by about 40 meV per Y atom), fcc Au, hcp Zn and diamond Si.", "Our list of phases has no other structure of this formula, so none was compared."], "values": {"formation_energy_eV_per_atom": -0.619, "energy_above_hull_meV_per_atom": 14, "cohesive_energy_eV_per_atom": 4.36, "band_gap_eV": 0.0, "states_at_fermi_level_per_eV_per_atom": 0.28, "unenhanced_sommerfeld_coefficient_mJ_per_K2_per_mol_of_atoms": 0.65, "density_g_per_cm3": 9.97, "volume_Å3_per_atom": 18.57, "magnetic_order": "none", "formation_energy_with_spin_orbit_eV_per_atom": -0.652, "band_gap_with_spin_orbit_eV": 0.0, "states_at_fermi_level_with_spin_orbit_per_eV_per_atom": 0.28, "dimensions_of_bonding": 3, "is_polar": false, "nearest_neighbours_Å": {"Au–Si": 2.38, "Au–Zn": 2.55, "Y–Si": 3.17}, "neighbours": {"Y": "6 Si (4 at 3.17 and 2 at 3.43 Å), 8 Au (4 at 3.22 and 4 at 3.31 Å) and 2 Zn at 3.43 Å [1 more Si at 4.02 Å]", "Au1 and Au2": "4 Si at 2.55 Å, 4 Au at 2.96 Å and 4 Y at 3.31 Å", "Au3": "3 Si (1 at 2.38 and 2 at 2.55 Å), 2 Zn at 2.55 Å and 4 Y at 3.22 Å", "Zn": "4 Au at 2.55 Å, 4 Si at 2.96 Å and 4 Y at 3.43 Å [distorted cuboctahedron]", "Si1": "4 Au at 2.55 Å, 4 Zn at 2.96 Å and 4 Y at 3.43 Å [distorted cuboctahedron]", "Si2": "5 Au (1 at 2.38 and 4 at 2.55 Å) and 4 Y at 3.17 Å"}, "lowest_mixture_of_other_formulas": [{"formula": "Y3Au4Si4", "space_group": "Immm", "share_of_atoms": 0.66, "formation_energy_eV_per_atom": -0.793, "structure_is_from": "OQMD"}, {"formula": "AuZn", "space_group": "P2_13", "share_of_atoms": 0.2, "formation_energy_eV_per_atom": -0.232, "structure_is_by_analogy": true}, {"formula": "Y2Au6Si3", "space_group": "P-62m", "share_of_atoms": 0.11, "formation_energy_eV_per_atom": -0.58, "structure_is_from": "Alexandria"}, {"formula": "Si", "share_of_atoms": 0.03}], "energy_above_that_mixture_meV_per_atom": 14}, "structure": {"cell": {"a": 4.192, "c": 10.57}, "sites": [["Y", "2g", 0, 0.5, 0.2426], ["Au", "1a", 0, 0, 0], ["Au", "1b", 0.5, 0.5, 0], ["Au", "2g", 0, 0.5, 0.6373], ["Zn", "1c", 0.5, 0.5, 0.5], ["Si", "1d", 0, 0, 0.5], ["Si", "2g", 0, 0.5, 0.8626]], "relaxed_in": "r²SCAN", "before_relaxation": {"source": "a calculated one from the Alexandria database", "space_group": "P-4m2", "cell": {"a": 4.223, "c": 10.669}, "sites": [["Y", "2g", 0, 0.5, 0.2402], ["Au", "1a", 0, 0, 0], ["Au", "1b", 0.5, 0.5, 0], ["Au", "2g", 0, 0.5, 0.6372], ["Zn", "1c", 0.5, 0.5, 0.5], ["Si", "1d", 0, 0, 0.5], ["Si", "2g", 0, 0.5, 0.862]]}}, "notes_on_the_results": {"notes": ["The AuZn in the mixture lies 10 meV per atom below a measured form, which is in space group Pm-3m (COD 1510322).", "No lower state came from starting with parallel or opposed spins."]}, "run_times": {"relaxation_and_ground_state": ["The learned potential PET-MAD, first guess at the structure, which DFT may not use (10 atoms): 13 s on 4 vCPUs (AMD EPYC).", "Our DFT code, r²SCAN single point, 8 runs (10 atoms): from 9 s (196 k-points, light settings) to 26 s (196 k-points, spin-polarised, light settings) on 4 vCPUs (AMD EPYC), summing to 2.2 min.", "Our DFT code, r²SCAN single point, 4 runs (20 atoms, spin-polarised, light settings): from 12 s (98 k-points) to 25 s (108 k-points) on 16 vCPUs (AMD EPYC), summing to 81 s.", "Our DFT code, r²SCAN relaxation (10 atoms, 196 k-points, 6 steps): 28 s on 4 vCPUs (AMD EPYC).", "Our DFT code, r²SCAN relaxation (10 atoms, 486 k-points, 6 steps): 16 s on 16 vCPUs (AMD EPYC).", "Our DFT code, r²SCAN single point with band energies (10 atoms, 256 k-points, bands at 126 k-points): 15 s on 16 vCPUs (AMD EPYC).", "Our DFT code, r²SCAN single point with density of states (10 atoms, 147 k-points, 1,176-point k-mesh for the density of states): 22 s on 4 vCPUs (AMD EPYC).", "Our DFT code, r²SCAN+SOC single point with density of states (10 atoms, 147 k-points, 1,176-point k-mesh for the density of states): 27 s on 16 vCPUs (AMD EPYC).", "Together these used 50 vCPU-minutes."]}}